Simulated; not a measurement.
{"formula": "BaSm2ZnO5", "space_group": "Pnma", "property": "permittivity and refractive index", "units": {}, "notes": ["The starting structure is a measured one from the Crystallography Open Database, with 36 atoms in the primitive cell.", "Our PAW files hold the 4f electrons of Sm in the core, as those of a trivalent ion, so its 4f moments and levels are left out unless a method treats that shell by name.", "A method without structure_from relaxed the crystal itself. Its time sums all of its runs on this crystal, with any search of magnetic orders. A method with structure_from starts from that ground state, whose runs its time leaves out, and so does one with relaxed_again_from, which then relaxes the crystal by its own method. Runs on elements and free atoms, which many crystals share, are mostly left out too. Machines differ, so like runs' times can differ severalfold. K-points are counted before symmetry."], "notes_on_several_methods": [{"methods": ["B3LYP", "HSE06", "HSE06+D3", "HSEsol", "PBE0", "r²SCAN0", "r²SCANh"], "note": "The force constants come from a coarser k-mesh than usual, and are corrected by the change that r²SCAN shows between the two."}], "caution": "Some of these results are doubtful; see the notes after them.", "calculated": {"the local density approximation": [{"method": "LDA", "program": "our DFT code", "structure_from": "LDA", "calculation": "the dielectric response", "qualified_as": {"refractive index": "of the electrons alone, at long wavelengths", "birefringence": "of the electrons alone, at long wavelengths; in size"}, "values": {"static permittivity": 21.7, "electronic permittivity": 4.74, "refractive index": 2.18, "birefringence": 0.0323}, "details": {"static permittivity": "a mean over directions, with 20 along a, 26 along b and 19.1 along c of the calculated Pnma cell", "electronic permittivity": "a mean over directions, with 4.82 along a, 4.73 along b and 4.68 along c of the calculated Pnma cell", "refractive index": "a mean over directions, with 2.2 along a, 2.18 along b and 2.16 along c of the calculated Pnma cell"}, "vCPU_hours": 4.1, "longest_run": "Our DFT code, LDA DFPT Γ-point phonons, permittivity and Born charges with their ground state (36 atoms, 24 k-points, 192-point k-mesh for the field's response in a reduced basis): 15 min on 16 vCPUs (AMD EPYC)"}], "GGAs": [{"method": "BLYP", "program": "our DFT code", "structure_from": "BLYP", "calculation": "the dielectric response", "qualified_as": {"refractive index": "of the electrons alone, at long wavelengths", "birefringence": "of the electrons alone, at long wavelengths; in size"}, "caution": "Some of these results are doubtful; see the notes after them.", "values": {"static permittivity": 31.7, "electronic permittivity": 4.51, "refractive index": 2.12, "birefringence": 0.0326}, "details": {"static permittivity": "a mean over directions, with 28.3 along a, 42 along b and 24.8 along c of the calculated Pnma cell", "electronic permittivity": "a mean over directions, with 4.56 along a, 4.53 along b and 4.42 along c of the calculated Pnma cell", "refractive index": "a mean over directions, with 2.14 along a, 2.13 along b and 2.1 along c of the calculated Pnma cell"}, "vCPU_hours": 3.7, "longest_run": "Our DFT code, BLYP DFPT Γ-point phonons, permittivity and Born charges with their ground state (36 atoms, 16 k-points, 72-point k-mesh for the field's response in a reduced basis): 14 min on 16 vCPUs (Intel Xeon)", "notes_on_the_results": {"notes": ["No mean frequency of the polar vibrations is given, since the lowest vibration came out imaginary.", "The lowest frequency is too near zero to tell whether the crystal would distort, since for such a vibration a real one under 22 cm⁻¹ can't be told from an imaginary one."]}}, {"method": "PBE", "program": "our DFT code", "structure_from": "PBE", "calculation": "the dielectric response", "qualified_as": {"refractive index": "of the electrons alone, at long wavelengths", "birefringence": "of the electrons alone, at long wavelengths; in size"}, "values": {"static permittivity": 27.4, "electronic permittivity": 4.65, "refractive index": 2.16, "birefringence": 0.0337}, "details": {"static permittivity": "a mean over directions, with 24.8 along a, 34.3 along b and 23.2 along c of the calculated Pnma cell", "electronic permittivity": "a mean over directions, with 4.72 along a, 4.66 along b and 4.57 along c of the calculated Pnma cell", "refractive index": "a mean over directions, with 2.17 along a, 2.16 along b and 2.14 along c of the calculated Pnma cell"}, "vCPU_hours": 10, "longest_run": "Our DFT code, PBE DFPT Γ-point phonons, permittivity and Born charges with their ground state (36 atoms, 16 k-points, 72-point k-mesh for the field's response in a reduced basis): 39 min on 16 vCPUs (Intel Xeon)"}, {"method": "PBEsol", "program": "our DFT code", "structure_from": "PBEsol", "calculation": "the dielectric response", "qualified_as": {"refractive index": "of the electrons alone, at long wavelengths", "birefringence": "of the electrons alone, at long wavelengths; in size"}, "values": {"static permittivity": 23.9, "electronic permittivity": 4.75, "refractive index": 2.18, "birefringence": 0.0334}, "details": {"static permittivity": "a mean over directions, with 21.8 along a, 29.1 along b and 20.8 along c of the calculated Pnma cell", "electronic permittivity": "a mean over directions, with 4.82 along a, 4.74 along b and 4.68 along c of the calculated Pnma cell", "refractive index": "a mean over directions, with 2.2 along a, 2.18 along b and 2.16 along c of the calculated Pnma cell"}, "vCPU_hours": 4.4, "longest_run": "Our DFT code, PBEsol DFPT Γ-point phonons, permittivity and Born charges with their ground state (36 atoms, 36 k-points, 144-point k-mesh for the field's response in a reduced basis): 16 min on 16 vCPUs (AMD EPYC)"}, {"method": "revPBE", "program": "our DFT code", "structure_from": "revPBE", "calculation": "the dielectric response", "qualified_as": {"refractive index": "of the electrons alone, at long wavelengths", "birefringence": "of the electrons alone, at long wavelengths; in size"}, "values": {"static permittivity": 31.3, "electronic permittivity": 4.62, "refractive index": 2.15, "birefringence": 0.0335}, "details": {"static permittivity": "a mean over directions, with 27.4 along a, 41.1 along b and 25.4 along c of the calculated Pnma cell", "electronic permittivity": "a mean over directions, with 4.68 along a, 4.63 along b and 4.54 along c of the calculated Pnma cell", "refractive index": "a mean over directions, with 2.16 along a, 2.15 along b and 2.13 along c of the calculated Pnma cell"}, "vCPU_hours": 3.5, "longest_run": "Our DFT code, revPBE DFPT Γ-point phonons, permittivity and Born charges with their ground state (36 atoms, 16 k-points, 72-point k-mesh for the field's response in a reduced basis): 13 min on 16 vCPUs (AMD EPYC)"}, {"method": "RPBE", "program": "our DFT code", "structure_from": "RPBE", "calculation": "the dielectric response", "qualified_as": {"refractive index": "of the electrons alone, at long wavelengths", "birefringence": "of the electrons alone, at long wavelengths; in size"}, "values": {"static permittivity": 33.0, "electronic permittivity": 4.6, "refractive index": 2.15, "birefringence": 0.0334}, "details": {"static permittivity": "a mean over directions, with 28.5 along a, 44.2 along b and 26.3 along c of the calculated Pnma cell", "electronic permittivity": "a mean over directions, with 4.66 along a, 4.62 along b and 4.52 along c of the calculated Pnma cell", "refractive index": "a mean over directions, with 2.16 along a, 2.15 along b and 2.13 along c of the calculated Pnma cell"}, "vCPU_hours": 3.7, "longest_run": "Our DFT code, RPBE DFPT Γ-point phonons, permittivity and Born charges with their ground state (36 atoms, 16 k-points, 72-point k-mesh for the field's response in a reduced basis): 14 min on 16 vCPUs (Intel Xeon)"}], "GGAs with dispersion forces": [{"method": "PBE+D3", "program": "our DFT code", "structure_from": "PBE+D3", "calculation": "the dielectric response", "qualified_as": {"refractive index": "of the electrons alone, at long wavelengths", "birefringence": "of the electrons alone, at long wavelengths; in size"}, "values": {"static permittivity": 24.1, "electronic permittivity": 4.67, "refractive index": 2.16, "birefringence": 0.0341}, "details": {"static permittivity": "a mean over directions, with 22 along a, 29.5 along b and 20.9 along c of the calculated Pnma cell", "electronic permittivity": "a mean over directions, with 4.74 along a, 4.67 along b and 4.59 along c of the calculated Pnma cell", "refractive index": "a mean over directions, with 2.18 along a, 2.16 along b and 2.14 along c of the calculated Pnma cell"}, "vCPU_hours": 2.8, "longest_run": "Our DFT code, PBE+D3 DFPT Γ-point phonons, permittivity and Born charges with their ground state (36 atoms, 16 k-points, 72-point k-mesh for the field's response in a reduced basis): 10 min on 16 vCPUs (AMD EPYC)"}, {"method": "revPBE+D3", "program": "our DFT code", "structure_from": "revPBE+D3", "calculation": "the dielectric response", "qualified_as": {"refractive index": "of the electrons alone, at long wavelengths", "birefringence": "of the electrons alone, at long wavelengths; in size"}, "values": {"static permittivity": 24.0, "electronic permittivity": 4.64, "refractive index": 2.15, "birefringence": 0.0346}, "details": {"static permittivity": "a mean over directions, with 21.8 along a, 29.5 along b and 20.8 along c of the calculated Pnma cell", "electronic permittivity": "a mean over directions, with 4.71 along a, 4.65 along b and 4.56 along c of the calculated Pnma cell", "refractive index": "a mean over directions, with 2.17 along a, 2.16 along b and 2.14 along c of the calculated Pnma cell"}, "vCPU_hours": 4.1, "longest_run": "Our DFT code, revPBE+D3 DFPT Γ-point phonons, permittivity and Born charges with their ground state (36 atoms, 16 k-points, 72-point k-mesh for the field's response in a reduced basis): 15 min on 16 vCPUs (AMD EPYC)"}], "meta-GGAs": [{"method": "r²SCAN", "program": "VASP 6.6.1", "structure_from": "r²SCAN", "calculation": "the dielectric response", "qualified_as": {"refractive index": "of the electrons alone, at long wavelengths", "birefringence": "of the electrons alone, at long wavelengths; in size"}, "notes": ["VASP calculated the response to a field from finite fields, and the vibrations at Γ from displacements in r²SCAN, for the crystal as our DFT code relaxed it."], "values": {"static permittivity": 21.5, "electronic permittivity": 4.31, "refractive index": 2.08, "birefringence": 0.0282}, "details": {"static permittivity": "a mean over directions, with 20 along a, 25.1 along b and 19.3 along c of the calculated Pnma cell", "electronic permittivity": "a mean over directions, with 4.38 along a, 4.31 along b and 4.26 along c of the calculated Pnma cell", "refractive index": "a mean over directions, with 2.09 along a, 2.08 along b and 2.06 along c of the calculated Pnma cell"}}, {"method": "r²SCAN", "program": "our DFT code", "structure_from": "r²SCAN", "calculation": "the dielectric response", "qualified_as": {"refractive index": "of the electrons alone, at long wavelengths", "birefringence": "of the electrons alone, at long wavelengths; in size"}, "values": {"static permittivity": 21.6, "electronic permittivity": 4.31, "refractive index": 2.08, "birefringence": 0.0279}, "details": {"static permittivity": "a mean over directions, with 20.1 along a, 25.4 along b and 19.2 along c of the calculated Pnma cell", "electronic permittivity": "a mean over directions, with 4.37 along a, 4.31 along b and 4.26 along c of the calculated Pnma cell", "refractive index": "a mean over directions, with 2.09 along a, 2.08 along b and 2.06 along c of the calculated Pnma cell"}, "vCPU_hours": 3.9, "longest_run": "Our DFT code, r²SCAN DFPT Γ-point phonons, permittivity and Born charges with their ground state (36 atoms, 16 k-points, 72-point k-mesh for the field's response in a reduced basis): 15 min on 16 vCPUs (AMD EPYC)"}, {"method": "r²SCAN", "program": "our DFT code", "structure_from": "r²SCAN+rVV10", "calculation": "the dielectric response", "qualified_as": {"refractive index": "of the electrons alone, at long wavelengths", "birefringence": "of the electrons alone, at long wavelengths; in size"}, "values": {"electronic permittivity": 4.32, "refractive index": 2.08, "birefringence": 0.0281}, "details": {"electronic permittivity": "a mean over directions, with 4.39 along a, 4.32 along b and 4.27 along c of the calculated Pnma cell", "refractive index": "a mean over directions, with 2.09 along a, 2.08 along b and 2.07 along c of the calculated Pnma cell"}, "vCPU_hours": 7.3, "longest_run": "Our DFT code, r²SCAN+rVV10 finite-difference Γ-point phonons with their ground state (36 atoms, 16 k-points): 18 min on 16 vCPUs (AMD EPYC)", "time_is_shared_with": ["r²SCAN+rVV10"]}, {"method": "r²SCAN", "program": "our DFT code", "structure_from": "r²SCAN+D4", "calculation": "the dielectric response", "qualified_as": {"refractive index": "of the electrons alone, at long wavelengths", "birefringence": "of the electrons alone, at long wavelengths; in size"}, "values": {"electronic permittivity": 4.32, "refractive index": 2.08, "birefringence": 0.0281}, "details": {"electronic permittivity": "a mean over directions, with 4.38 along a, 4.31 along b and 4.26 along c of the calculated Pnma cell", "refractive index": "a mean over directions, with 2.09 along a, 2.08 along b and 2.06 along c of the calculated Pnma cell"}, "vCPU_hours": 4.2, "longest_run": "Our DFT code, r²SCAN DFPT permittivity and Born charges with their ground state (36 atoms, 16 k-points, 72-point k-mesh for the field's response in a reduced basis): 9.3 min on 16 vCPUs (AMD EPYC)", "time_is_shared_with": ["r²SCAN+D4"]}, {"method": "r²SCAN+D3", "program": "our DFT code", "structure_from": "r²SCAN+D3", "calculation": "the dielectric response", "qualified_as": {"refractive index": "of the electrons alone, at long wavelengths", "birefringence": "of the electrons alone, at long wavelengths; in size"}, "values": {"static permittivity": 20.6, "electronic permittivity": 4.32, "refractive index": 2.08, "birefringence": 0.0281}, "details": {"static permittivity": "a mean over directions, with 19.2 along a, 24 along b and 18.5 along c of the calculated Pnma cell", "electronic permittivity": "a mean over directions, with 4.38 along a, 4.32 along b and 4.27 along c of the calculated Pnma cell", "refractive index": "a mean over directions, with 2.09 along a, 2.08 along b and 2.07 along c of the calculated Pnma cell"}, "vCPU_hours": 3.4, "longest_run": "Our DFT code, r²SCAN+D3 DFPT Γ-point phonons, permittivity and Born charges with their ground state (36 atoms, 16 k-points, 72-point k-mesh for the field's response in a reduced basis): 13 min on 16 vCPUs (AMD EPYC)"}, {"method": "r²SCAN+D4", "program": "our DFT code", "structure_from": "r²SCAN+D4", "calculation": "the dielectric response", "values": {"static permittivity": 21.1}, "details": {"static permittivity": "a mean over directions, with 19.7 along a, 24.7 along b and 18.8 along c of the calculated Pnma cell"}, "vCPU_hours": 4.2, "longest_run": "Our DFT code, r²SCAN DFPT permittivity and Born charges with their ground state (36 atoms, 16 k-points, 72-point k-mesh for the field's response in a reduced basis): 9.3 min on 16 vCPUs (AMD EPYC)", "time_is_shared_with": ["r²SCAN"]}, {"method": "r²SCAN+rVV10", "program": "our DFT code", "structure_from": "r²SCAN+rVV10", "calculation": "the dielectric response", "values": {"static permittivity": 20.2}, "details": {"static permittivity": "a mean over directions, with 18.9 along a, 23.5 along b and 18.2 along c of the calculated Pnma cell"}, "vCPU_hours": 7.3, "longest_run": "Our DFT code, r²SCAN+rVV10 finite-difference Γ-point phonons with their ground state (36 atoms, 16 k-points): 18 min on 16 vCPUs (AMD EPYC)", "time_is_shared_with": ["r²SCAN"]}], "hybrid functionals": [{"method": "B3LYP", "program": "our DFT code", "structure_from": "B3LYP", "calculation": "the dielectric response", "qualified_as": {"refractive index": "of the electrons alone, at long wavelengths", "birefringence": "of the electrons alone, at long wavelengths; in size"}, "caution": "Some of these results are doubtful; see the notes after them.", "values": {"static permittivity": 25.8, "electronic permittivity": 4.02, "refractive index": 2.01, "birefringence": 0.0244}, "details": {"static permittivity": "a mean over directions, with 23.5 along a, 32.2 along b and 21.8 along c of the calculated Pnma cell", "electronic permittivity": "a mean over directions, with 4.07 along a, 4.03 along b and 3.97 along c of the calculated Pnma cell", "refractive index": "a mean over directions, with 2.02 along a, 2.01 along b and 1.99 along c of the calculated Pnma cell"}, "vCPU_hours": 29, "longest_run": "Our DFT code, B3LYP DFPT Γ-point phonons with their ground state (36 atoms, 8 k-points): 40 min on 32 vCPUs (Intel Xeon)"}, {"method": "HSE06", "program": "our DFT code", "structure_from": "HSE06", "calculation": "the dielectric response", "qualified_as": {"refractive index": "of the electrons alone, at long wavelengths", "birefringence": "of the electrons alone, at long wavelengths; in size"}, "caution": "Some of these results are doubtful; see the notes after them.", "values": {"static permittivity": 23.6, "electronic permittivity": 4.07, "refractive index": 2.02, "birefringence": 0.0236}, "details": {"static permittivity": "a mean over directions, with 21.3 along a, 28.8 along b and 20.7 along c of the calculated Pnma cell", "electronic permittivity": "a mean over directions, with 4.12 along a, 4.07 along b and 4.02 along c of the calculated Pnma cell", "refractive index": "a mean over directions, with 2.03 along a, 2.02 along b and 2.01 along c of the calculated Pnma cell"}, "vCPU_hours": 37, "longest_run": "Our DFT code, HSE06 DFPT Γ-point phonons with their ground state (36 atoms, 8 k-points): 42 min on 32 vCPUs (Intel Xeon)"}, {"method": "HSE06+D3", "program": "our DFT code", "structure_from": "HSE06+D3", "calculation": "the dielectric response", "qualified_as": {"refractive index": "of the electrons alone, at long wavelengths", "birefringence": "of the electrons alone, at long wavelengths; in size"}, "caution": "Some of these results are doubtful; see the notes after them.", "values": {"static permittivity": 20.1, "electronic permittivity": 4.1, "refractive index": 2.02, "birefringence": 0.0242}, "details": {"static permittivity": "a mean over directions, with 18.4 along a, 23.9 along b and 18.1 along c of the calculated Pnma cell", "electronic permittivity": "a mean over directions, with 4.15 along a, 4.09 along b and 4.05 along c of the calculated Pnma cell", "refractive index": "a mean over directions, with 2.04 along a, 2.02 along b and 2.01 along c of the calculated Pnma cell"}, "vCPU_hours": 34, "longest_run": "Our DFT code, HSE06+D3 DFPT Γ-point phonons with their ground state (36 atoms, 8 k-points): 41 min on 32 vCPUs (AMD EPYC)"}, {"method": "HSEsol", "program": "our DFT code", "structure_from": "HSEsol", "calculation": "the dielectric response", "qualified_as": {"refractive index": "of the electrons alone, at long wavelengths", "birefringence": "of the electrons alone, at long wavelengths; in size"}, "caution": "Some of these results are doubtful; see the notes after them.", "values": {"static permittivity": 21.3, "electronic permittivity": 4.12, "refractive index": 2.03, "birefringence": 0.0237}, "details": {"static permittivity": "a mean over directions, with 19.5 along a, 25.4 along b and 19.1 along c of the calculated Pnma cell", "electronic permittivity": "a mean over directions, with 4.17 along a, 4.12 along b and 4.08 along c of the calculated Pnma cell", "refractive index": "a mean over directions, with 2.04 along a, 2.03 along b and 2.02 along c of the calculated Pnma cell"}, "vCPU_hours": 48, "longest_run": "Our DFT code, HSEsol DFPT Γ-point phonons with their ground state (36 atoms, 8 k-points): 71 min on 32 vCPUs (AMD EPYC)"}, {"method": "PBE0", "program": "our DFT code", "structure_from": "PBE0", "calculation": "the dielectric response", "qualified_as": {"refractive index": "of the electrons alone, at long wavelengths", "birefringence": "of the electrons alone, at long wavelengths; in size"}, "caution": "Some of these results are doubtful; see the notes after them.", "values": {"static permittivity": 23.2, "electronic permittivity": 4.05, "refractive index": 2.01, "birefringence": 0.0233}, "details": {"static permittivity": "a mean over directions, with 21 along a, 28 along b and 20.4 along c of the calculated Pnma cell", "electronic permittivity": "a mean over directions, with 4.1 along a, 4.05 along b and 4 along c of the calculated Pnma cell", "refractive index": "a mean over directions, with 2.02 along a, 2.01 along b and 2 along c of the calculated Pnma cell"}, "vCPU_hours": 75, "longest_run": "Our DFT code, PBE0 DFPT Γ-point phonons with their ground state (36 atoms, 8 k-points): 1.9 h on 32 vCPUs (Intel Xeon)"}, {"method": "r²SCAN0", "program": "our DFT code", "structure_from": "r²SCAN0", "calculation": "the dielectric response", "qualified_as": {"refractive index": "of the electrons alone, at long wavelengths", "birefringence": "of the electrons alone, at long wavelengths; in size"}, "caution": "Some of these results are doubtful; see the notes after them.", "values": {"static permittivity": 20.0, "electronic permittivity": 3.89, "refractive index": 1.97, "birefringence": 0.0211}, "details": {"static permittivity": "a mean over directions, with 18.6 along a, 23.3 along b and 18.1 along c of the calculated Pnma cell", "electronic permittivity": "a mean over directions, with 3.94 along a, 3.88 along b and 3.86 along c of the calculated Pnma cell", "refractive index": "a mean over directions, with 1.99 along a, 1.97 along b and 1.96 along c of the calculated Pnma cell"}, "vCPU_hours": 30, "longest_run": "Our DFT code, r²SCAN0 DFPT Γ-point phonons with their ground state (36 atoms, 8 k-points): 40 min on 32 vCPUs (AMD EPYC)"}, {"method": "r²SCANh", "program": "our DFT code", "structure_from": "r²SCANh", "calculation": "the dielectric response", "qualified_as": {"refractive index": "of the electrons alone, at long wavelengths", "birefringence": "of the electrons alone, at long wavelengths; in size"}, "caution": "Some of these results are doubtful; see the notes after them.", "values": {"static permittivity": 20.9, "electronic permittivity": 4.12, "refractive index": 2.03, "birefringence": 0.0244}, "details": {"static permittivity": "a mean over directions, with 19.5 along a, 24.4 along b and 18.8 along c of the calculated Pnma cell", "electronic permittivity": "a mean over directions, with 4.17 along a, 4.11 along b and 4.07 along c of the calculated Pnma cell", "refractive index": "a mean over directions, with 2.04 along a, 2.03 along b and 2.02 along c of the calculated Pnma cell"}, "vCPU_hours": 34, "longest_run": "Our DFT code, r²SCANh DFPT Γ-point phonons with their ground state (36 atoms, 8 k-points): 40 min on 32 vCPUs (Intel Xeon)"}]}, "notes_on_the_results": {"notes_on_several_methods": [{"methods": ["B3LYP", "HSE06", "HSE06+D3", "HSEsol", "PBE0", "r²SCAN0", "r²SCANh"], "note": "The field's k-mesh was a little too coarse. So the response is corrected by two thirds of the change that r²SCAN shows from that mesh to a converged one, since HSE06's electronic permittivity changed by about that share in our tests."}]}}